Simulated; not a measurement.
{"formula": "HgNpO2(TeO3)2", "space_group": "C2/m", "property": "electric field gradients and quadrupole couplings", "method": {"name": "r²SCAN+rVV10", "program": "dft", "known_error": "These runs use the DFT code's usual PAW data, as the ground state did."}, "notes": ["The gradients are for atoms at rest. Vzz is the tensor's principal value of largest size. A coupling is the size of eQVzz/h, for the isotope's tabulated quadrupole moment Q (Stone, IAEA, INDC(NDS)-0833, 2021). A site's number counts its element's sites in the structure's order.", "Spin–orbit coupling is left out, which can move the gradients at and beside Hg, Np and Te. In our tests it moved some heavy elements' by next to nothing, and Bi's in Bi₂Se₃ by over half.", "We haven't compared a gradient at Hg with measurement, so the known error doesn't cover it.", "The gradients are those of the magnetic state, whose order, uneven filling of the orbitals or slight distortion can give a site a gradient or an asymmetry that the structure's symmetry forbids. Where it makes a site's atoms differ, the largest is given. An NQR line leaves out the hyperfine field of that order, which would split it.", "The remaining notes are on the crystal's structure and ground state.", "A partly filled 5f shell has several states in r²SCAN, and a calculation can end in one that is up to 0.1 eV per atom above the lowest, with another gap and another ranking of the magnetic orders.", "The ground state's moments on neptunium are the spins alone, without the orbital moments that spin–orbit coupling brings. The real moments on neptunium, and their order, may be quite different, or they may vanish.", "r²SCAN puts the filled 5f levels of neptunium too high and the empty ones too low, so the real gap may be much wider than r²SCAN's, as it was by 1.5 to 2 eV in our tests of three dioxides.", "With spin–orbit coupling a gap in r²SCAN+rVV10 is usually too narrow, so it needn't be nearer the real one than the gap without.", "r²SCAN+rVV10 can choose the wrong magnetic order, or give one to a crystal that really has none."], "caution": "The crystal's structure or ground state is in some doubt; see the notes after the results.", "structure": {"cell": {"a": 12.505, "b": 5.887, "c": 5.469, "beta": 112.15}, "sites": [["Hg", "2a", 0, 0, 0], ["Np", "2d", 0, 0.5, 0.5], ["Te", "4i", 0.216, 0, 0.7071], ["O", "4i", 0.1624, 0, 0.9879], ["O", "4i", 0.4356, 0, 0.1489], ["O", "8j", 0.1234, 0.2285, 0.4867]], "relaxed_in": "r²SCAN+rVV10", "starting_structure": "a calculated one from the Alexandria database"}, "values": {"sites": {"Hg": {"Vzz_1e21_V_per_m2": -51.5, "asymmetry": 0.22, "Vzz_axis": "towards a neighbouring O", "isotope": "201Hg", "quadrupole_coupling_size_MHz": 482, "highest_NQR_line_MHz": 243}, "Np": {"Vzz_1e21_V_per_m2": null}, "Te": {"Vzz_1e21_V_per_m2": -45.6, "asymmetry": 0.11}, "O1": {"Vzz_1e21_V_per_m2": 12.7, "asymmetry": 0.4, "isotope": "17O", "quadrupole_coupling_size_MHz": 7.84, "highest_NQR_line_MHz": 2.28}, "O2": {"Vzz_1e21_V_per_m2": 1.83, "asymmetry": 0.38, "isotope": "17O", "quadrupole_coupling_size_MHz": 1.13, "highest_NQR_line_MHz": 0.33}, "O3": {"Vzz_1e21_V_per_m2": 9.43, "asymmetry": 0.08, "isotope": "17O", "quadrupole_coupling_size_MHz": 5.84, "highest_NQR_line_MHz": 1.75}}}, "ground_state": {"method": "r²SCAN+rVV10", "program": "dft", "energy_above_hull_meV_per_atom": 8, "magnetic_order": "antiferromagnetic", "kind_of_order_is_decided_in_this_method": false}, "notes_on_the_results": {"notes": ["In 10²¹ V/m², Vzz comes out as +103 (asymmetry 0.12) at Np. That isn't given as a value, since the f shell may be partly filled, and this calculation can't be relied on for which of its orbitals are filled.", "The remaining notes are on the crystal's structure and ground state.", "The magnetic order is undecided, since the lowest states are too close to rank with confidence."]}, "run_times": {"this_property": ["r²SCAN+rVV10 single point with electric field gradients (24 atoms, 120 k-points, spin-polarised): 39 s on 16 vCPUs (Intel Xeon)."]}}